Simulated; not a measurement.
{"formula": "YRh2Cu3", "space_group": "P6/mmm", "property": "relaxed structure and formation energy", "method": {"name": "r²SCAN", "program": "dft", "known_error": "On alloys and other crystals with few anions or none in our tests, it missed measured formation enthalpies by 0.05 eV per atom and volumes by 1.5% on average. Its competing phases and elements may have used any of our builds. Put on one zero, their energies agreed within 0.13 meV per atom in nine of ten, but about one magnetic run in fifty ended in another state."}, "notes": ["A learned potential took the relaxation's first steps, and DFT finished it. No distortion of lower symmetry was looked for, except any that an order of spins or orbitals brings, so the crystal may be unstable against one.", "The hull is built from a list of measured and predicted phases of these elements, in the same method. Most of those were relaxed by a learned potential and then loosely by DFT, which in a few left the potential's cell as it was.", "In our tests the cohesive energies of 22 transition metals missed by 0.4 eV per atom on average, and a compound carries its elements' errors in proportion.", "The states at the Fermi level are averaged over about 0.1 eV.", "The formation energy is relative to hcp Y (ferromagnetic in r²SCAN, unlike the real metal; the moments lower that metal by about 40 meV per Y atom), fcc Rh and fcc Cu.", "Our list of phases has no other structure of this formula, so none was compared.", "The calculation leaves out spin–orbit coupling, which is strong on Rh, and can change or remove the moments, and with them the order and any gap."], "caution": "Some of these results are doubtful; see the notes after them.", "structure": {"cell": {"a": 4.988, "c": 4.274}, "sites": [["Y", "1a", 0, 0, 0], ["Rh", "2c", "1/3", "2/3", 0], ["Cu", "3g", 0.5, 0, 0.5]], "relaxed_in": "r²SCAN", "before_relaxation": {"source": "a calculated one from the Alexandria database", "space_group": "P6/mmm", "cell": {"a": 5.047, "c": 4.322}, "sites": [["Y", "1a", 0, 0, 0], ["Rh", "2c", "1/3", "2/3", 0], ["Cu", "3g", 0.5, 0, 0.5]]}}, "values": {"formation_energy_eV_per_atom": -0.292, "energy_above_hull_meV_per_atom": 95, "cohesive_energy_eV_per_atom": 4.74, "band_gap_eV": 0.0, "states_at_fermi_level_per_eV_per_atom": 0.86, "unenhanced_sommerfeld_coefficient_mJ_per_K2_per_mol_of_atoms": 2.03, "density_g_per_cm3": 8.75, "volume_Å3_per_atom": 15.35, "magnetic_order": "ferromagnetic", "kind_of_order_is_decided_in_this_method": false, "net_moment_μB_per_formula_unit": 0.77, "dimensions_of_bonding": 3, "is_polar": false, "nearest_neighbours_Å": {"Cu–Cu": 2.49, "Rh–Cu": 2.58, "Y–Rh": 2.88}, "neighbours": {"Y": "6 Rh at 2.88 Å and 12 Cu at 3.28 Å", "Rh": "6 Cu at 2.58 Å, 3 Y at 2.88 Å and 3 Rh at 2.88 Å", "Cu": "4 Cu at 2.49 Å, 4 Rh at 2.58 Å and 4 Y at 3.28 Å [distorted icosahedron]"}, "lowest_mixture_of_other_formulas": [{"formula": "YRh2", "space_group": "Fd-3m", "share_of_atoms": 0.5, "formation_energy_eV_per_atom": -0.774, "structure_is_from": "the Materials Project"}, {"formula": "Cu", "share_of_atoms": 0.5}], "energy_above_that_mixture_meV_per_atom": 95}, "notes_on_the_results": {"notes": ["The magnetic order is undecided, since the lowest states are too close to rank with confidence. DFT often gives a metal weak moments that the real one lacks, so this one's may not be real."]}, "run_times": {"relaxation_and_ground_state": ["The learned potential PET-MAD, first guess at the structure, which DFT may not use (6 atoms): 13 s on 4 vCPUs (AMD EPYC).", "r²SCAN single point, 6 runs: from 6 s (6 atoms, 150 k-points, spin-polarised) to 34 s (6 atoms, 1,200 k-points, spin-polarised) on 4 vCPUs, summing to 1.7 min.", "r²SCAN single point (12 atoms, 600 k-points, spin-polarised): 19 s on 16 vCPUs (Intel Xeon).", "r²SCAN relaxation (6 atoms, 576 k-points, spin-polarised, 5 steps): 8 s on 16 vCPUs (Intel Xeon).", "r²SCAN single point, 6 runs (spin-polarised, light settings): from 35 s (12 atoms, 196 k-points) to 4.3 min (12 atoms, 192 k-points) on 4 vCPUs (Intel Xeon), summing to 14 min.", "r²SCAN single point (24 atoms, 96 k-points, spin-polarised, light settings): 96 s on 16 vCPUs (Intel Xeon).", "r²SCAN single point with band energies (6 atoms, 1,200 k-points, bands at 192 k-points, spin-polarised): 8 s on 16 vCPUs (AMD EPYC).", "Together these used 98 vCPU-minutes."]}}